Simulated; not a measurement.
{"formula": "MnNi3Pt4", "space_group": "Pmma", "property": "relaxed structure and formation energy", "method": {"name": "r²SCAN", "program": "our DFT code", "known_error": "On magnetic metals in our tests, it missed measured formation enthalpies by 0.08 eV per atom and volumes by 2% on average. Its competing phases and elements may have used any of our builds. Put on one zero, their energies agreed within 0.13 meV per atom in nine of ten, but about one magnetic run in fifty ended in another state."}, "notes": ["A learned potential took the relaxation's first steps, and DFT finished it. No distortion of lower symmetry was looked for, except any that an order of spins or orbitals brings, so the crystal may be unstable against one.", "The values with spin–orbit coupling rest on a further run, with no atom moved and the spins started along c. All the others leave it out. In our tests on six compounds, our DFT code and VASP differed by 0.01 eV per atom on average in the coupling's effect on the formation energy.", "The hull is built from a list of measured and predicted phases of these elements, in the same method. Most of those were relaxed by a learned potential and then loosely by DFT, which in a few left the potential's cell as it was.", "In our tests the cohesive energies of 22 transition metals missed by 0.4 eV per atom on average, and a compound carries its elements' errors in proportion.", "The states at the Fermi level are averaged over about 0.1 eV.", "A label such as Ni1 counts that element's sites, in the structure's order.", "The formation energy is relative to antiferromagnetic δ-Mn (lower in r²SCAN than its usual form), ferromagnetic fcc Ni and fcc Pt.", "Our list of phases has no other structure of this formula, so none was compared.", "r²SCAN can give a metal moments that are too large, or that the real one lacks, and can choose the wrong order."], "values": {"formation_energy_eV_per_atom": -0.253, "energy_above_hull_meV_per_atom": 49, "cohesive_energy_eV_per_atom": 5.24, "band_gap_eV": 0.0, "states_at_fermi_level_per_eV_per_atom": 0.8, "unenhanced_sommerfeld_coefficient_mJ_per_K2_per_mol_of_atoms": 1.88, "density_g_per_cm3": 15.51, "volume_Å3_per_atom": 13.54, "magnetic_order": "ferromagnetic", "kind_of_order_is_decided_in_this_method": true, "net_moment_μB_per_formula_unit": 7.87, "formation_energy_with_spin_orbit_eV_per_atom": -0.242, "band_gap_with_spin_orbit_eV": 0.0, "states_at_fermi_level_with_spin_orbit_per_eV_per_atom": 0.83, "dimensions_of_bonding": 3, "is_polar": false, "nearest_neighbours_Å": {"Ni–Pt": 2.61, "Mn–Pt": 2.66}, "neighbours": {"Mn": "8 Pt at 2.66 Å and 4 Ni (2 at 2.73 and 2 at 2.74 Å) [cuboctahedron]", "Ni1": "8 Pt (4 at 2.63 and 4 at 2.65 Å), 2 Ni at 2.72 Å and 2 Mn at 2.73 Å [cuboctahedron]", "Ni2": "8 Pt (4 at 2.65 and 4 at 2.67 Å), 2 Ni at 2.73 Å and 2 Mn at 2.74 Å [anticuboctahedron]", "Ni3": "8 Pt (2 at 2.61, 4 at 2.65 and 2 at 2.67 Å) and 4 Ni (2 at 2.72 and 2 at 2.73 Å) [anticuboctahedron]", "Pt1": "6 Ni at 2.65 Å, 2 Mn at 2.66 Å and 4 Pt (1 at 2.72 and 3 at 2.74 Å) [cuboctahedron]", "Pt2": "6 Ni (1 at 2.61, 2 at 2.63 and 3 at 2.67 Å), 2 Mn at 2.66 Å and 4 Pt (1 at 2.67, 2 at 2.74 and 1 at 2.79 Å) [anticuboctahedron]"}, "lowest_mixture_of_other_formulas": [{"formula": "MnPt3", "space_group": "Pm-3m", "share_of_atoms": 0.5, "formation_energy_eV_per_atom": -0.515, "structure_is_from": "the Materials Project"}, {"formula": "Ni3Pt", "space_group": "Pm-3m", "share_of_atoms": 0.5, "formation_energy_eV_per_atom": -0.09, "structure_is_from": "the Materials Project"}], "energy_above_that_mixture_meV_per_atom": 49}, "structure": {"cell": {"a": 8.708, "b": 5.46, "c": 4.556}, "sites": [["Mn", "2a", 0, 0, 0], ["Ni", "2b", 0, 0.5, 0], ["Ni", "2e", 0.25, 0, 0.3652], ["Ni", "2f", 0.25, 0.5, 0.3564], ["Pt", "4h", 0, 0.2512, 0.5], ["Pt", "4k", 0.25, 0.2553, 0.8641]], "relaxed_in": "r²SCAN", "before_relaxation": {"source": "a calculated one from the Alexandria database", "space_group": "Pmma", "cell": {"a": 8.762, "b": 5.481, "c": 4.587}, "sites": [["Mn", "2a", 0, 0, 0], ["Ni", "2b", 0, 0.5, 0], ["Ni", "2e", 0.25, 0, 0.3574], ["Ni", "2f", 0.25, 0.5, 0.3473], ["Pt", "4h", 0, 0.2511, 0.5], ["Pt", "4k", 0.25, 0.254, 0.8587]]}}, "run_times": {"relaxation_and_ground_state": ["The learned potential PET-OMat, first guess at the structure, which DFT may not use (16 atoms): 8 s on 4 vCPUs (Intel Xeon).", "Our DFT code, r²SCAN single point (16 atoms, 48 k-points, spin-polarised): 46 s on 4 vCPUs (Intel Xeon).", "Our DFT code, r²SCAN single point, 15 runs (spin-polarised): from 18 s (16 atoms, 256 k-points, light settings) to 4.8 min (64 atoms, 112 k-points) on 16 vCPUs (Intel Xeon), summing to 25 min.", "Our DFT code, r²SCAN relaxation, 5 runs (spin-polarised): from 44 s (16 atoms, 180 k-points, 6 steps) to 2.5 min (64 atoms, 48 k-points, 5 steps) on 16 vCPUs, summing to 8.4 min.", "Our DFT code, r²SCAN single point, 4 runs (spin-polarised, light settings): from 51 s (16 atoms, 224 k-points) to 3.5 min (32 atoms, 128 k-points) on 16 vCPUs, summing to 6.5 min.", "Our DFT code, r²SCAN single point with band energies (16 atoms, 432 k-points, bands at 210 k-points, spin-polarised): 2.0 min on 16 vCPUs (Intel Xeon).", "Our DFT code, r²SCAN single point with density of states (16 atoms, 108 k-points, 864-point k-mesh for the density of states, spin-polarised): 38 s on 16 vCPUs (Intel Xeon).", "Our DFT code, r²SCAN+SOC single point with density of states (16 atoms, 108 k-points, 864-point k-mesh for the density of states): 2.8 min on 16 vCPUs (Intel Xeon).", "Together these used 12 vCPU-hours."]}}